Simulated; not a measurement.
{"formula": "LiCa2NpSe4", "space_group": "P2/m", "property": "relaxed structure and formation energy", "method": {"name": "r²SCAN+rVV10", "program": "dft", "known_error": "On compounds of Pa to Cm in our tests, with or without rVV10, it missed over 50 measured formation enthalpies by 0.07 to 0.08 eV per atom and 147 volumes by 2.2% on average."}, "notes": ["A learned potential took the relaxation's first steps, and DFT finished it. No distortion of lower symmetry was looked for, except any that an order of spins or orbitals brings, so the crystal may be unstable against one.", "The values with spin–orbit coupling rest on a further run, with no atom moved and the spins started along c. All the others leave it out. With Pa to Cm we haven't tested the coupling's effect on the formation energy against measurement, and it can differ much between functionals and between programs.", "The hull is built from a list of measured and predicted phases of these elements, in the same method. Most of those were relaxed by a learned potential and then loosely by DFT, which in a few left the potential's cell as it was.", "In our tests the cohesive energies of Th to Cm missed by up to 1 eV per atom.", "A label such as Ca1 counts that element's sites, in the structure's order.", "The formation energy is relative to bcc Li, fcc Ca, α-Np and trigonal Se.", "Our list of phases has no other structure of this formula, so none was compared.", "A partly filled 5f shell has several states in r²SCAN, and a calculation can end in one that is up to 0.1 eV per atom above the lowest, with another gap and another ranking of the magnetic orders.", "The moments on neptunium are the spins alone, without the orbital moment, which opposes the spin and is usually as large or larger. The real moments on neptunium, and their order, may be quite different, or they may vanish.", "Neptunium has no stable isotope, so this crystal is radioactive.", "Its two gaps alone don't show whether spin–orbit coupling has inverted the bands.", "With spin–orbit coupling a gap in r²SCAN+rVV10 is usually too narrow, unless the bands are inverted, so it needn't be nearer the real one than the gap without.", "r²SCAN+rVV10 can choose the wrong magnetic order, or give one to a crystal that really has none."], "caution": "Some of these results are doubtful; see the notes after them.", "values": {"formation_energy_eV_per_atom": -1.993, "energy_above_hull_meV_per_atom": 25, "cohesive_energy_eV_per_atom": 4.71, "band_gap_eV": 0.36, "gap_is_direct": true, "least_direct_gap_eV": 0.36, "density_g_per_cm3": 5.27, "volume_Å3_per_atom": 25.21, "magnetic_order": "ferromagnetic", "kind_of_order_is_decided_in_this_method": false, "net_moment_μB_per_formula_unit": 4.0, "formation_energy_with_spin_orbit_eV_per_atom": -1.966, "band_gap_with_spin_orbit_eV": 0.06, "dimensions_of_bonding": 3, "is_polar": false, "nearest_neighbours_Å": {"Li–Se": 2.86, "Np–Se": 2.9, "Ca–Se": 2.92}, "neighbours": {"Li": "6 Se (2 at 2.86 and 4 at 2.93 Å) [LiSe₆ octahedron]", "Ca1": "6 Se (2 at 2.92 and 4 at 2.95 Å) [CaSe₆ octahedron]", "Ca2": "6 Se (2 at 2.95 and 4 at 2.96 Å) [CaSe₆ octahedron]", "Np": "6 Se (2 at 2.90 and 4 at 2.94 Å) [NpSe₆ octahedron]", "Se1": "1 Li at 2.86 Å, 2 Np at 2.94 Å and 3 Ca at 2.95 Å", "Se2": "1 Np at 2.90 Å, 3 Ca (1 at 2.92 and 2 at 2.96 Å) and 2 Li at 2.93 Å"}, "lowest_mixture_of_other_formulas": [{"formula": "CaSe", "space_group": "Fm-3m", "share_of_atoms": 0.5, "formation_energy_eV_per_atom": -2.337, "structure_is_from": "the Materials Project"}, {"formula": "Np2Se3", "space_group": "Pnma", "share_of_atoms": 0.312, "formation_energy_eV_per_atom": -1.866, "structure_is_by_analogy": true}, {"formula": "Li2Se", "space_group": "Fm-3m", "share_of_atoms": 0.188, "formation_energy_eV_per_atom": -1.42, "structure_is_from": "the Materials Project"}], "energy_above_that_mixture_meV_per_atom": 25}, "structure": {"cell": {"a": 7.115, "b": 4.174, "c": 7.182, "beta": 108.95}, "sites": [["Li", "1a", 0, 0, 0], ["Ca", "1f", 0, 0.5, 0.5], ["Ca", "1g", 0.5, 0, 0.5], ["Np", "1e", 0.5, 0.5, 0], ["Se", "2m", 0.2465, 0, 0.7541], ["Se", "2n", 0.2488, 0.5, 0.2471]], "relaxed_in": "r²SCAN+rVV10", "before_relaxation": {"source": "a calculated one from the Alexandria database", "space_group": "P2/m", "cell": {"a": 7.149, "b": 4.167, "c": 7.2, "beta": 108.93}, "sites": [["Li", "1a", 0, 0, 0], ["Ca", "1f", 0, 0.5, 0.5], ["Ca", "1g", 0.5, 0, 0.5], ["Np", "1e", 0.5, 0.5, 0], ["Se", "2m", 0.2492, 0, 0.7571], ["Se", "2n", 0.249, 0.5, 0.243]]}}, "notes_on_the_results": {"notes": ["Through its 6 Se, Li shares edges with 2 Li, 6 Ca and 4 Np, and corners with 6 Ca. Through its 6 Se, Ca1 shares edges with 4 Li, 6 Ca and 2 Np, and corners with 6 Np. Through its 6 Se, Ca2 shares edges with 2 Li, 6 Ca and 4 Np, and corners with 6 Li. Through its 6 Se, Np shares edges with 4 Li, 6 Ca and 2 Np, and corners with 6 Ca.", "The magnetic order is undecided, since the lowest states are too close to rank with confidence.", "The gap depends on the order: in r²SCAN+rVV10 and on the same k-points, another state, with opposed spins and no net moment, has a gap that is 0.16 eV wider.", "The band gap is direct, at Γ. Both edges of the gap belong to the majority spin. The valence bands are as high at the zone-boundary point k = (0.5, 0, −0.5), to within 0.01 eV. r²SCAN puts the filled 5f levels of neptunium too high and the empty ones too low, so the real gap may be much wider than r²SCAN's. Here k is in the reciprocal axes of the conventional cell."]}, "run_times": {"relaxation_and_ground_state": ["The learned potential PET-OMat, first guess at the structure, which DFT may not use (8 atoms): 9 s on 4 vCPUs (AMD EPYC).", "r²SCAN+rVV10 single point, 11 runs (8 atoms, spin-polarised): from 32 s (60 k-points, light settings) to 78 s (54 k-points) on 4 vCPUs (Intel Xeon), summing to 8.7 min.", "r²SCAN+rVV10 single point, 17 runs (spin-polarised): from 13 s (16 atoms, 36 k-points, light settings) to 6.8 min (32 atoms, 60 k-points) on 16 vCPUs, summing to 24 min.", "r²SCAN+rVV10 single point (32 atoms, 48 k-points, spin-polarised): 15 min on 32 vCPUs (Intel Xeon).", "r²SCAN+rVV10 relaxation (8 atoms, 96 k-points, spin-polarised, 6 steps): 2.0 min on 16 vCPUs (Intel Xeon).", "r²SCAN+rVV10 relaxation (16 atoms, 120 k-points, spin-polarised, 4 steps): 14 min on 32 vCPUs (Intel Xeon).", "r²SCAN+rVV10 relaxation, with its SCF unconverged (16 atoms, 120 k-points, spin-polarised, 2 steps): 5.6 min on 16 vCPUs (Intel Xeon).", "r²SCAN+rVV10 single point with band energies, 2 runs (8 atoms, 240 k-points, spin-polarised): 85 s (bands at 10 k-points) and 1.7 min (bands at 192 k-points) on 16 vCPUs (Intel Xeon).", "r²SCAN+rVV10 single point with band energies (8 atoms, 54 k-points, bands at 15 k-points, spin-polarised): 8.5 min on 4 vCPUs (Intel Xeon).", "r²SCAN+rVV10+SOC single point with band energies, 2 runs (8 atoms, 54 k-points): 8.7 min (with a search for the band edges over many further k-points) and 9.2 min (bands at 15 k-points) on 16 vCPUs (Intel Xeon).", "Together these used 31 vCPU-hours."]}}